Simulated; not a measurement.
{"formula": "GaV4S8", "space_group": "F-43m", "property": "orbital make-up of the electronic states", "method": {"name": "r²SCAN, with Löwdin's projections of the states", "program": "our DFT code", "known_error": "In our tests on 61 crystals, our DFT code and VASP agreed within 0.05 eV on a centre and 1 point on a share nine times in ten, but another choice of orbitals often changes a share by 10 to 60% of itself, and typically moves a centre by 0.1 eV, or by 0.3 for an early metal's d and 0.7 for a metal's p."}, "notes": ["Our DFT code projects the states on free atoms' orbitals, made orthogonal by Löwdin's method, and our own script averages over energy, so counts and shares are approximate.", "A shell's centre is the mean energy of the middle 80% of its filled states, over all its element's atoms, and its marks are the means around their 10% and 90% points. Its count includes its share of the bonds, so a formally empty shell has one too.", "Energies are from the Fermi level, and states are counted down to −17 eV. A shell may have gaps between its marks, so its centre is a mean and needn't be a level. Weight in a distant band can pull a mark far out, and the centre too.", "Densities of states are of both spins, and are converged to about 5%, except beside narrow peaks and in dips. Those at the Fermi level are averaged over about 0.1 eV, so beside a steep edge they take in its tail.", "The rest of the states lies in shells that aren't named, such as most elements' outer s, or in no orbital, as between the atoms. Most metals' empty p shells aren't projected on, so their neighbours' counts and shares take in part of that weight.", "The remaining notes are on the crystal's structure and ground state.", "Without a U, r²SCAN can turn an insulating sulfide or selenide with moments into a metal, as r²SCAN did GaV₄S₈ in our tests, though most such metals had no gap in HSE06 either.", "r²SCAN can give a metal moments that are too large, or that the real one lacks, and can choose the wrong order."], "caution": "The crystal's structure or ground state is in some doubt; see the notes after the results.", "values": {"filled_shells": {"Ga 4s": {"electrons_per_atom": 1.0, "centre_eV": -8.91, "lower_mark_eV": -14.6, "upper_mark_eV": -4.4}, "Ga 4p": {"electrons_per_atom": 1.7, "centre_eV": null, "lower_mark_eV": null, "upper_mark_eV": -2.6}, "V 3d": {"electrons_per_atom": 3.7, "centre_eV": -2.8, "lower_mark_eV": -6.5, "upper_mark_eV": -0.7}, "S 3p": {"electrons_per_atom": 4.5, "centre_eV": -3.95, "lower_mark_eV": -6.0, "upper_mark_eV": -2.1}}, "states_at_the_fermi_level_per_eV_per_atom": 0.21, "mean_states_per_eV_per_atom_in_ranges_from_the_fermi_level": {"−1.5 to 0 eV": 0.32, "−0.3 to 0 eV": 0.19, "0 to 0.3 eV": 0.21, "0 to 1.5 eV": 0.66}, "shares_at_the_fermi_level_percent": {"V 3d": 80, "S 3p": 14, "Ga 4p": 1, "the rest": 5}, "states_at_the_fermi_level_per_eV_per_atom_of_its_element": {"Ga 4s": 0.007, "Ga 4p": 0.014, "V 3d": 0.54, "S 3p": 0.048}}, "structure": {"cell": {"a": 9.702}, "sites": [["Ga", "4a", 0, 0, 0], ["V", "16e", 0.3938, 0.3938, 0.3938], ["S", "16e", 0.1357, 0.1357, 0.1357], ["S", "16e", 0.6284, 0.6284, 0.6284]], "relaxed_in": "r²SCAN", "starting_structure": "a measured one from the Crystallography Open Database"}, "ground_state": {"method": "r²SCAN", "program": "our DFT code", "energy_above_hull_meV_per_atom": 0, "magnetic_order": "ferromagnetic"}, "notes_on_the_results": {"notes": ["Part of Ga 4p lies far down, among the s bands, which pull its lower mark down to −14.1 eV, and can pull its centre too, which comes out at −7.75 eV, so neither is given as a value.", "Within 1.5 eV of the Fermi level the density of states, per eV and atom and averaged over about 0.1 eV, is highest (1.41) at +0.45 eV. It stays above half of that from +0.33 to +0.53 eV. Within 1.5 eV of the Fermi level it is lowest (0.038) at −0.50 eV.", "The remaining notes are on the crystal's structure and ground state.", "The V ions lie on a symmetry axis and, by a rough count from the net moment, may have their d level partly filled, and no run started from a Jahn–Teller distortion that alternates from ion to ion. So r²SCAN could have missed a gap that needs such a distortion, or an order of the orbitals or charges."]}, "run_times": {"this_property": ["Our DFT code, r²SCAN single point with density of states (13 atoms, 7×7×7 k-mesh, 12×12×12 k-mesh for the density of states, spin-polarised): 29 s on 16 vCPUs (AMD EPYC)."]}}